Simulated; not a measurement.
{"formula": "Ba3NbV2O9", "space_group": "Cm", "property": "magnetic ordering temperature, exchange couplings and magnons", "method": {"name": "r²SCAN+U (U = 1 eV on V) fit to collinear orders' energies, with a classical Monte Carlo", "program": "The DFT code and UppASD 6.0.2", "known_error": "On oxides and fluorides with a U it was mostly too low, and came within a quarter of the measured ordering temperature for 7 of 9 in our first test but only 1 of 11 in a second, where it gave 0.1 to 2 times the measured one, and it was far too high for a ferromagnetic iodide."}, "notes": ["These values belong to the calculated collinear order, which may well not be the real one, and another order would have others.", "The couplings are from the energies of collinear orders, with the relaxed crystal held. 19 runs were made, in cells of up to 60 atoms. The k-meshes have 12 to 24 points.", "The model leaves out anisotropy, which can hold a collinear order against a small gain.", "The Curie–Weiss temperature is much rougher than an ordering temperature, and can have the wrong sign where couplings compete.", "A coupling's neighbours are the number of such pairs that an atom of its first site has, on average.", "With a U the couplings and magnons may still be too strong. Classical spins order too low, which can hide that in the temperature.", "An element's sites are numbered as they come in the structure.", "The remaining notes are on the crystal's structure and ground state.", "In our tests on oxides, the gap in r²SCAN with a U missed measured ones by 0.5 eV on average, and was about as often too wide as too narrow.", "r²SCAN+U can choose the wrong magnetic order, or give one to a crystal that really has none.", "With a U, an order of the d orbitals can distort a crystal far more than it really does."], "caution": "Some of these results are doubtful; see the notes after them.", "structure": {"cell": {"a": 9.846, "b": 5.679, "c": 6.965, "beta": 90.03}, "sites": [["Ba", "2a", 0, 0, 0], ["Ba", "2a", 0.3323, 0, 0.6701], ["Ba", "2a", 0.666, 0, 0.3326], ["Nb", "2a", 0.0001, 0, 0.4997], ["V", "2a", 0.3301, 0, 0.1598], ["V", "2a", 0.6666, 0, 0.8482], ["O", "2a", 0.1611, 0, 0.335], ["O", "2a", 0.5113, 0, 0.9872], ["O", "2a", 0.8266, 0, 0.6682], ["O", "4b", 0.0808, 0.2469, 0.6667], ["O", "4b", 0.2522, 0.2521, 0.9991], ["O", "4b", 0.4151, 0.2494, 0.334]], "relaxed_in": "r²SCAN+U (U = 1 eV on V)", "starting_structure": "a calculated one from the Alexandria database"}, "values": {"neel_temperature_K": null, "mean_field_temperature_K": null, "curie_weiss_temperature_K": 51, "model_keeps_the_order": false, "magnon_bandwidth_meV": null, "mean_spins_with_what_they_induce_μB": {"V1": 2.0, "V2": 1.0}, "chief_couplings": [{"pair": "V1–V2", "distance_Å": 3.92, "neighbours": 2, "spins": "parallel", "J_meV": 19.1}, {"pair": "V1–V2", "distance_Å": 3.96, "neighbours": 1, "spins": "opposed", "J_meV": 16.8}, {"pair": "V2–V2", "distance_Å": 5.68, "neighbours": 2, "spins": "parallel", "J_meV": -7.3}, {"pair": "V1–V1", "distance_Å": 5.68, "neighbours": 4, "spins": "opposed", "J_meV": -8.8}]}, "ground_state": {"method": "r²SCAN+U", "program": "dft", "energy_above_hull_meV_per_atom": 19, "magnetic_order": "antiferromagnetic", "kind_of_order_is_decided_in_this_method": false}, "notes_on_the_results": {"notes": ["They are fitted to E = −Σ J e·e over pairs of unit vectors, so a positive J favours parallel spins. There are 7 couplings, out to 5.8 Å, which take in those of longer bonds. Of the couplings, 3 are too small to tell from none, and taken as none. The fit misses the energies by 1.3 meV per spin, where those energies span 59 meV per spin. So large a misfit could hide weak couplings that matter, so the results are rough.", "All of one atom's couplings add up to: V1 +56.4, V2 +6.82 meV. In such a sum each counts as positive where it favours this order. In the model, parallel spins lie 0.71 meV per spin above this order, with the structure held.", "Cooled in UppASD, the model ends in a spiral or canted state, 2.6 meV per spin below this order. That gain is 13.9% of the cooled state's energy. In that state the V1–V2 pairs at 3.92 Å that are parallel in this order have a mean cosine of +0.60, and the V1–V2 pairs at 3.96 Å that are opposed in this order have a mean cosine of +0.08.", "In a classical Monte Carlo (UppASD) the cooled state orders at 25 K, against 166 K in mean field. Since that state isn't the collinear order that was calculated, neither of its temperatures is given as a value. In one direction its order has next to no stiffness, since its layers or chains are hardly coupled or since couplings cancel, and a lone layer or chain of such spins never quite orders. So the Monte Carlo's figure is only an estimate: the temperature at which the order spreads across the finite sample that was simulated, or across one of its layers. Whether and where the real crystal orders would depend on its anisotropy and on quantum fluctuations, which are left out.", "With the same couplings, quantum spins that all had one S would have mean-field and Curie–Weiss temperatures (S + 1)/S times as large as these classical ones. But the model's moments differ in size, and if the real spins do too, no such factor holds.", "The remaining notes are on the crystal's structure and ground state.", "The crystal's relaxation began in space group P-3m1 with 15 atoms in the primitive cell, and didn't keep that symmetry.", "The lowest calculated mixture of competing phases rests on the fitted energy of V, with which that metal's compounds are usually off by 0.1 eV for each of its atoms, and seldom by over 0.3. Alloys and other metal-rich compounds of V are left out in r²SCAN+U, and one of them might lower the mixture.", "Against the structure on which the magnetic orders were first compared, the lowest one's relaxation shifts atoms by up to 0.08 Å."]}, "run_times": {"this_property": ["r²SCAN+U single point, 19 runs (spin-polarised): from 17 s (30 atoms, 24 k-points) to 58 s (60 atoms, 18 k-points) on 16 vCPUs (AMD EPYC), summing to 12 min.", "UppASD, classical Heisenberg Monte Carlo temperature scan with the model's ground state (4 spins and 12 couplings per cell, supercells of some thousands of spins): 3.3 min on 16 vCPUs (AMD EPYC).", "Together these used 4.2 vCPU-hours."]}}